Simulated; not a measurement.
{"formula": "SrScRuO6", "space_group": "P312", "property": "plasma frequency and Fermi velocity", "method": {"name": "r²SCAN", "program": "The DFT code and BoltzTraP2 26.3.1", "known_error": "In our tests on 28 metals, its plasma frequencies missed the measured ones by 13% in the median and were mostly too high, most of all in the magnets Fe and FeSn, at 1.7 and 2.6 times the measured."}, "notes": ["BoltzTraP2 interpolated the bands from 586 irreducible k-points. The sums over the Fermi surface are at 300 K, without spin–orbit coupling. The plasma frequency is Drude's, unscreened. All electrons are taken to have one mean free path λ, which isn't calculated. Correlations that make electrons heavier are left out.", "These are the figures of the magnetic order that is given, and can change much with that order.", "The remaining notes are on the crystal's structure and ground state.", "Without a U, r²SCAN can turn an insulating oxide or halide with moments into a metal.", "r²SCAN can give a metal moments that are too large, or that the real one lacks, and can choose the wrong order."], "caution": "The crystal's structure or ground state is in some doubt; see the notes after the results.", "values": {"plasma_frequency_eV": 0.37, "rms_fermi_velocity_1e5_m_per_s": 0.59, "resistivity_times_mean_free_path_1e-16_ohm_m2": 235, "lowest_plasma_frequency_eV": 0.31, "highest_plasma_frequency_eV": 0.46, "resistivity_times_mean_free_path_along_best_axis_1e-16_ohm_m2": 161, "resistivity_times_mean_free_path_along_worst_axis_1e-16_ohm_m2": 306, "spin_polarisation_of_current_percent": 100}, "structure": {"cell": {"a": 5.277, "c": 5.287}, "sites": [["Sr", "1a", 0, 0, 0], ["Sc", "1d", "1/3", "2/3", 0.5], ["Ru", "1f", "2/3", "1/3", 0.5], ["O", "6l", 0.3872, 0.0284, 0.7025]], "relaxed_in": "r²SCAN", "starting_structure": "a calculated one from the Alexandria database"}, "ground_state": {"method": "r²SCAN", "program": "dft", "energy_above_hull_meV_per_atom": 155, "magnetic_order": "ferromagnetic", "kind_of_order_is_decided_in_this_method": false}, "notes_on_the_results": {"notes": ["The plasma frequency is 0.31 eV in the ab plane and 0.46 along c, with a root mean square of 0.37.", "The resistivity times λ is 306 × 10⁻¹⁶ Ω m² in the ab plane and 161 along c, with a harmonic mean of 235.", "The mean plasma frequency is 0.37 eV for the majority spin and 0.00 eV for the minority spin, which add in squares. In these sums the two spins have 0.21 and 0.00 states per eV and atom. With one relaxation time, the current's spin polarisation is 100%, in favour of the majority spin.", "The remaining notes are on the crystal's structure and ground state.", "The magnetic order is undecided, since the lowest states are too close to rank with confidence.", "The Ru ions lie on a symmetry axis and, by a rough count from the net moment, may have their d level partly filled. Uniform strains that split it led to no clearly lower state, but no run started from a Jahn–Teller distortion that alternates from ion to ion. So r²SCAN could have missed a gap that needs such a distortion, or an order of the orbitals or charges.", "The ground state leaves out spin–orbit coupling, which is strong on Ru, and can change or remove the moments, and with them the order and any gap."]}, "run_times": {"this_property": ["r²SCAN single point with band energies, 5 runs (9 atoms, 1,536 k-points, spin-polarised): from 25 s (bands at 88 k-points) to 40 s (bands at 231 k-points) on 16 vCPUs (AMD EPYC), summing to 2.9 min.", "BoltzTraP2, band interpolation and Boltzmann transport, 3 runs (9 atoms, 4 bands): from 3 s (88 irreducible k-points) to 6 s (586 irreducible k-points) on 4 vCPUs (AMD EPYC), summing to 13 s.", "Together these used 47 vCPU-minutes."]}}